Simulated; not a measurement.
{"material": "amorphous La₀.₈Dy₀.₂O₁.₅ on 4H-SiC", "family": "amorphous insulators on GaN and silicon carbide", "design": {"channel": "4H-SiC", "host": "La", "guest": "Dy", "share": 0.2, "nitrogen": 0}, "what": "one periodic stack of amorphous La₀.₈Dy₀.₂O₁.₅ and 4H-SiC(0001), with two interfaces", "formula": "Dy7La27C120H24O63Si120", "method": "Quenched from the melt with the learned potential PET-MAD, and partly relaxed in r²SCAN (our DFT code) with the channel's inner planes held. The barriers use this stack's line-up, HSE06 edges for the channel, and dielectric-dependent PBE0 edges for the vibrating glass. The channel is two mirrored halves, whose backs are capped with hydrogen and face each other across a gap.", "check_against_measurements": {"summary": "Barriers for holes were compared with 18 photoemission values from three groups, mostly of simple oxides on GaN. A change of insulator within one group's values was 0.63 eV off, against 1.03 eV for predicting no change, but among the metal oxides alone it was hardly better than predicting no change. Barriers for electrons failed the same check (1.6 eV off, no better than no change), and oxynitrides, the interface's own dipole and the other properties are unchecked.", "properties": {"barrier for holes": {"bar": "missed, with an error in a change of 0.63 eV, where 0.5 was allowed and predicting no change gives 1.03", "least_change_taken_as_resolved": "0.65 eV"}}, "failed": {"barrier for electrons": "an error in a change of 1.63 eV, against a bar of 0.50 and 1.60 for predicting no change"}}, "known_limit": "Against 12 measured cases on GaN and SiC, ten of this method's conduction edges were within about 0.8 eV, as often high as low. MgO's was about 3 eV too low, and that of an oxide of Al and Ti 1.5 eV too high. So a change in the barrier for electrons between insulators was no better than predicting none. Where our DFT code holds a lanthanide's 4f shell in the core, it uses pslibrary's PAW files with an added f projector. That projector was set by agreement with VASP, so a repeat in VASP isn't wholly independent.", "caveats": ["The learned potential treated Dy as Y. DFT has Dy with its 4f shell in the core, so the edges leave out any 4f levels.", "By our own rule, a cell is partly crystallised if its cations' strongest Bragg peak is over half a perfect crystal's. Glassy ones have 0.15 to 0.4 of it, and some lie between.", "The hybrid's gaps of these glasses can miss those of real films by about 2 eV either way. Silica's is 9.9 eV against a measured 8.9 (Afanas'ev and Stesmans, 2000), and MgO's barriers on GaN are 2.3 eV for holes and 0.1 for electrons, against a measured 1.2 and 2.8 (Supardan and colleagues, 2019)."], "caution": "Some of these results are doubtful; see the notes after them.", "quench_ps": 13.8, "partly_crystallised": false, "strongest_bragg_peak_of_the_cations": 0.499, "barriers_ev": {"electrons": -0.366, "holes": 2.215}, "r2scan_gap_at_one_k_point_ev": 1.603, "largest_force_left_ev_angstrom": 0.147, "structure_from_learned_potential": {"lattice_angstrom": [[9.228, 5.328, 0.0], [-9.228, 5.328, 0.0], [0.0, 0.0, 46.524]], "sites_fractional": [["Si", 0.0015, 0.5007, 0.5876], ["Si", 0.1573, 0.8267, 0.5892], ["Si", 0.9957, 0.996, 0.5879], ["Si", 0.1665, 0.3345, 0.5895], ["Si", 0.3334, 0.6726, 0.5893], ["Si", 0.3305, 0.1648, 0.5922], ["Si", 0.4988, 0.5057, 0.5914], ["Si", 0.6654, 0.8395, 0.5877], ["Si", 0.5042, 0.0042, 0.5902], ["Si", 0.6712, 0.337, 0.5924], ["Si", 0.8279, 0.671, 0.5889], ["Si", 0.8378, 0.1682, 0.5889], ["C", 0.166, 0.6672, 0.5747], ["C", 0.3308, 0.9982, 0.5774], ["C", 0.1667, 0.1666, 0.5762], ["C", 0.3329, 0.503, 0.5762], ["C", 0.4983, 0.8372, 0.5749], ["C", 0.5003, 0.3349, 0.5785], ["C", 0.6624, 0.6687, 0.5753], ["C", 0.8335, 0.0021, 0.5741], ["C", 0.6697, 0.1712, 0.5764], ["C", 0.8325, 0.5029, 0.5764], ["C", 0.9966, 0.8312, 0.5743], ["C", 0.0015, 0.3347, 0.5749], ["Si", 0.1664, 0.6665, 0.5346], ["Si", 0.3328, 0.9999, 0.536], ["Si", 0.1672, 0.1668, 0.5355], ["Si", 0.3337, 0.5006, 0.5355], ["Si", 0.4994, 0.8341, 0.5349], ["Si", 0.5, 0.3335, 0.5365], ["Si", 0.6655, 0.6666, 0.5351], ["Si", 0.8333, 0.0004, 0.5345], ["Si", 0.667, 0.1677, 0.5357], ["Si", 0.8332, 0.5001, 0.5354], ["Si", 0.9994, 0.8327, 0.5346], ["Si", 0.0004, 0.3337, 0.5347], ["C", 0.1667, 0.5, 0.5215], ["C", 0.3333, 0.8333, 0.5215], ["C", 0.1667, 1.0, 0.5215], ["C", 0.3333, 0.3333, 0.5215], ["C", 0.5, 0.6667, 0.5215], ["C", 0.5, 0.1667, 0.5215], ["C", 0.6667, 0.5, 0.5215], ["C", 0.8333, 0.8333, 0.5215], ["C", 0.6667, 1.0, 0.5215], ["C", 0.8333, 0.3333, 0.5215], ["C", 0.0, 0.6667, 0.5215], ["C", 0.0, 0.1667, 0.5215], ["Si", 0.1667, 0.5, 0.4808], ["Si", 0.3333, 0.8333, 0.4808], ["Si", 0.1667, 1.0, 0.4808], ["Si", 0.3333, 0.3333, 0.4808], ["Si", 0.5, 0.6667, 0.4808], ["Si", 0.5, 0.1667, 0.4808], ["Si", 0.6667, 0.5, 0.4808], ["Si", 0.8333, 0.8333, 0.4808], ["Si", 0.6667, 1.0, 0.4808], ["Si", 0.8333, 0.3333, 0.4808], ["Si", 0.0, 0.6667, 0.4808], ["Si", 0.0, 0.1667, 0.4808], ["C", 0.1667, 0.6667, 0.4672], ["C", 0.3333, 0.0, 0.4672], ["C", 0.1667, 0.1667, 0.4672], ["C", 0.3333, 0.5, 0.4672], ["C", 0.5, 0.8333, 0.4672], ["C", 0.5, 0.3333, 0.4672], ["C", 0.6667, 0.6667, 0.4672], ["C", 0.8333, 0.0, 0.4672], ["C", 0.6667, 0.1667, 0.4672], ["C", 0.8333, 0.5, 0.4672], ["C", 0.0, 0.8333, 0.4672], ["C", 0.0, 0.3333, 0.4672], ["Si", 0.1667, 0.6667, 0.4267], ["Si", 0.3333, 0.0, 0.4267], ["Si", 0.1667, 0.1667, 0.4267], ["Si", 0.3333, 0.5, 0.4267], ["Si", 0.5, 0.8333, 0.4267], ["Si", 0.5, 0.3333, 0.4267], ["Si", 0.6667, 0.6667, 0.4267], ["Si", 0.8333, 0.0, 0.4267], ["Si", 0.6667, 0.1667, 0.4267], ["Si", 0.8333, 0.5, 0.4267], ["Si", 0.0, 0.8333, 0.4267], ["Si", 0.0, 0.3333, 0.4267], ["C", 1.0, 0.5, 0.4133], ["C", 0.1667, 0.8333, 0.4133], ["C", 0.0, 0.0, 0.4133], ["C", 0.1667, 0.3333, 0.4133], ["C", 0.3333, 0.6667, 0.4133], ["C", 0.3333, 0.1667, 0.4133], ["C", 0.5, 0.5, 0.4133], ["C", 0.6667, 0.8333, 0.4133], ["C", 0.5, 1.0, 0.4133], ["C", 0.6667, 0.3333, 0.4133], ["C", 0.8333, 0.6667, 0.4133], ["C", 0.8333, 0.1667, 0.4133], ["Si", 1.0, 0.5, 0.3726], ["Si", 0.1667, 0.8333, 0.3726], ["Si", 0.0, 0.0, 0.3726], ["Si", 0.1667, 0.3333, 0.3726], ["Si", 0.3333, 0.6667, 0.3726], ["Si", 0.3333, 0.1667, 0.3726], ["Si", 0.5, 0.5, 0.3726], ["Si", 0.6667, 0.8333, 0.3726], ["Si", 0.5, 1.0, 0.3726], ["Si", 0.6667, 0.3333, 0.3726], ["Si", 0.8333, 0.6667, 0.3726], ["Si", 0.8333, 0.1667, 0.3726], ["C", 0.1667, 0.6667, 0.359], ["C", 0.3333, 0.0, 0.359], ["C", 0.1667, 0.1667, 0.359], ["C", 0.3333, 0.5, 0.359], ["C", 0.5, 0.8333, 0.359], ["C", 0.5, 0.3333, 0.359], ["C", 0.6667, 0.6667, 0.359], ["C", 0.8333, 0.0, 0.359], ["C", 0.6667, 0.1667, 0.359], ["C", 0.8333, 0.5, 0.359], ["C", 0.0, 0.8333, 0.359], ["C", 0.0, 0.3333, 0.359], ["H", 0.1667, 0.6667, 0.336], ["H", 0.3333, 0.0, 0.336], ["H", 0.1667, 0.1667, 0.336], ["H", 0.3333, 0.5, 0.336], ["H", 0.5, 0.8333, 0.336], ["H", 0.5, 0.3333, 0.336], ["H", 0.6667, 0.6667, 0.336], ["H", 0.8333, 0.0, 0.336], ["H", 0.6667, 0.1667, 0.336], ["H", 0.8333, 0.5, 0.336], ["H", 0.0, 0.8333, 0.336], ["H", 0.0, 0.3333, 0.336], ["Si", 0.0029, 0.5033, 1.0], ["Si", 0.1707, 0.8412, 0.9999], ["Si", 0.9979, 0.9983, 0.9992], ["Si", 0.1703, 0.3334, 0.9973], ["Si", 0.331, 0.6689, 0.9992], ["Si", 0.3403, 0.1685, 0.0004], ["Si", 0.508, 0.4987, 0.999], ["Si", 0.6619, 0.8268, 0.0], ["Si", 0.5016, 0.996, 0.0006], ["Si", 0.6703, 0.3323, 0.9997], ["Si", 0.8407, 0.6728, 0.0], ["Si", 0.8346, 0.1644, 0.9996], ["C", 0.1671, 0.6702, 0.0135], ["C", 0.3381, 0.0023, 0.014], ["C", 0.1684, 0.1665, 0.012], ["C", 0.337, 0.5007, 0.0113], ["C", 0.4989, 0.8301, 0.014], ["C", 0.5048, 0.3338, 0.0137], ["C", 0.67, 0.666, 0.0135], ["C", 0.8312, 0.9967, 0.013], ["C", 0.6691, 0.1658, 0.0132], ["C", 0.8351, 0.5011, 0.0131], ["C", 0.0035, 0.8376, 0.0139], ["C", 0.0033, 0.3338, 0.0122], ["Si", 0.1667, 0.6674, 0.054], ["Si", 0.334, 0.0003, 0.0543], ["Si", 0.1668, 0.1667, 0.0534], ["Si", 0.3338, 0.4999, 0.0531], ["Si", 0.4996, 0.8325, 0.0543], ["Si", 0.501, 0.3336, 0.0542], ["Si", 0.6671, 0.6664, 0.054], ["Si", 0.8329, 0.9992, 0.0539], ["Si", 0.6671, 0.1666, 0.054], ["Si", 0.8335, 0.5002, 0.0539], ["Si", 0.0006, 0.8343, 0.0542], ["Si", 0.0009, 0.3334, 0.0535], ["C", 0.1667, 0.5, 0.0675], ["C", 0.3333, 0.8333, 0.0675], ["C", 0.1667, 1.0, 0.0675], ["C", 0.3333, 0.3333, 0.0675], ["C", 0.5, 0.6667, 0.0675], ["C", 0.5, 0.1667, 0.0675], ["C", 0.6667, 0.5, 0.0675], ["C", 0.8333, 0.8333, 0.0675], ["C", 0.6667, 1.0, 0.0675], ["C", 0.8333, 0.3333, 0.0675], ["C", 0.0, 0.6667, 0.0675], ["C", 0.0, 0.1667, 0.0675], ["Si", 0.1667, 0.5, 0.1082], ["Si", 0.3333, 0.8333, 0.1082], ["Si", 0.1667, 1.0, 0.1082], ["Si", 0.3333, 0.3333, 0.1082], ["Si", 0.5, 0.6667, 0.1082], ["Si", 0.5, 0.1667, 0.1082], ["Si", 0.6667, 0.5, 0.1082], ["Si", 0.8333, 0.8333, 0.1082], ["Si", 0.6667, 1.0, 0.1082], ["Si", 0.8333, 0.3333, 0.1082], ["Si", 0.0, 0.6667, 0.1082], ["Si", 0.0, 0.1667, 0.1082], ["C", 0.1667, 0.6667, 0.1218], ["C", 0.3333, 0.0, 0.1218], ["C", 0.1667, 0.1667, 0.1218], ["C", 0.3333, 0.5, 0.1218], ["C", 0.5, 0.8333, 0.1218], ["C", 0.5, 0.3333, 0.1218], ["C", 0.6667, 0.6667, 0.1218], ["C", 0.8333, 0.0, 0.1218], ["C", 0.6667, 0.1667, 0.1218], ["C", 0.8333, 0.5, 0.1218], ["C", 0.0, 0.8333, 0.1218], ["C", 0.0, 0.3333, 0.1218], ["Si", 0.1667, 0.6667, 0.1624], ["Si", 0.3333, 0.0, 0.1624], ["Si", 0.1667, 0.1667, 0.1624], ["Si", 0.3333, 0.5, 0.1624], ["Si", 0.5, 0.8333, 0.1624], ["Si", 0.5, 0.3333, 0.1624], ["Si", 0.6667, 0.6667, 0.1624], ["Si", 0.8333, 0.0, 0.1624], ["Si", 0.6667, 0.1667, 0.1624], ["Si", 0.8333, 0.5, 0.1624], ["Si", 0.0, 0.8333, 0.1624], ["Si", 0.0, 0.3333, 0.1624], ["C", 1.0, 0.5, 0.1758], ["C", 0.1667, 0.8333, 0.1758], ["C", 0.0, 0.0, 0.1758], ["C", 0.1667, 0.3333, 0.1758], ["C", 0.3333, 0.6667, 0.1758], ["C", 0.3333, 0.1667, 0.1758], ["C", 0.5, 0.5, 0.1758], ["C", 0.6667, 0.8333, 0.1758], ["C", 0.5, 1.0, 0.1758], ["C", 0.6667, 0.3333, 0.1758], ["C", 0.8333, 0.6667, 0.1758], ["C", 0.8333, 0.1667, 0.1758], ["Si", 1.0, 0.5, 0.2165], ["Si", 0.1667, 0.8333, 0.2165], ["Si", 0.0, 0.0, 0.2165], ["Si", 0.1667, 0.3333, 0.2165], ["Si", 0.3333, 0.6667, 0.2165], ["Si", 0.3333, 0.1667, 0.2165], ["Si", 0.5, 0.5, 0.2165], ["Si", 0.6667, 0.8333, 0.2165], ["Si", 0.5, 1.0, 0.2165], ["Si", 0.6667, 0.3333, 0.2165], ["Si", 0.8333, 0.6667, 0.2165], ["Si", 0.8333, 0.1667, 0.2165], ["C", 0.1667, 0.6667, 0.23], ["C", 0.3333, 0.0, 0.23], ["C", 0.1667, 0.1667, 0.23], ["C", 0.3333, 0.5, 0.23], ["C", 0.5, 0.8333, 0.23], ["C", 0.5, 0.3333, 0.23], ["C", 0.6667, 0.6667, 0.23], ["C", 0.8333, 0.0, 0.23], ["C", 0.6667, 0.1667, 0.23], ["C", 0.8333, 0.5, 0.23], ["C", 0.0, 0.8333, 0.23], ["C", 0.0, 0.3333, 0.23], ["H", 0.1667, 0.6667, 0.253], ["H", 0.3333, 0.0, 0.253], ["H", 0.1667, 0.1667, 0.253], ["H", 0.3333, 0.5, 0.253], ["H", 0.5, 0.8333, 0.253], ["H", 0.5, 0.3333, 0.253], ["H", 0.6667, 0.6667, 0.253], ["H", 0.8333, 0.0, 0.253], ["H", 0.6667, 0.1667, 0.253], ["H", 0.8333, 0.5, 0.253], ["H", 0.0, 0.8333, 0.253], ["H", 0.0, 0.3333, 0.253], ["La", 0.318, 0.9397, 0.6556], ["O", 0.0261, 0.1637, 0.9075], ["O", 0.2899, 0.0614, 0.9059], ["O", 0.3274, 0.9459, 0.7425], ["La", 0.9734, 0.3364, 0.9305], ["La", 0.5493, 0.1669, 0.73], ["O", 0.3271, 0.6843, 0.6239], ["O", 0.8043, 0.6199, 0.8403], ["Dy", 0.6858, 0.7148, 0.8649], ["La", 0.7253, 0.1584, 0.6608], ["O", 0.5281, 0.496, 0.9639], ["La", 0.9163, 0.6876, 0.7928], ["La", 0.3982, 0.7527, 0.7242], ["O", 0.592, 0.9877, 0.7117], ["O", 0.6621, 0.8546, 0.6219], ["O", 0.5013, 0.9859, 0.9656], ["O", 0.2338, 0.5562, 0.9066], ["O", 0.2732, 0.328, 0.6799], ["La", 0.7938, 0.2488, 0.7939], ["O", 0.3077, 0.3464, 0.781], ["La", 0.8013, 0.0154, 0.7321], ["La", 0.07, 0.1183, 0.6582], ["O", 0.8561, 0.6877, 0.9651], ["O", 0.7125, 0.126, 0.9098], ["La", 0.4911, 0.3846, 0.8096], ["Dy", 0.9878, 0.4857, 0.7222], ["O", 0.1511, 0.8914, 0.8073], ["La", 0.786, 0.9673, 0.9312], ["O", 0.6893, 0.3486, 0.6279], ["O", 0.3193, 0.6747, 0.9641], ["O", 0.6465, 0.6053, 0.9055], ["O", 0.8132, 0.6722, 0.6237], ["La", 0.9405, 0.5171, 0.8593], ["O", 0.6569, 0.56, 0.7793], ["O", 0.8275, 0.2619, 0.8473], ["Dy", 0.1169, 0.875, 0.7219], ["O", 0.8985, 0.5013, 0.9091], ["La", 0.2441, 0.517, 0.6586], ["La", 0.1883, 0.4887, 0.7927], ["Dy", 0.1735, 0.134, 0.9376], ["O", 0.4996, 0.63, 0.835], ["O", 0.5123, 0.3697, 0.7216], ["La", 0.6816, 0.7608, 0.6607], ["O", 0.1336, 0.8004, 0.6239], ["O", 0.5352, 0.2073, 0.7915], ["O", 0.3252, 0.1559, 0.6277], ["La", 0.5016, 0.3574, 0.662], ["O", 0.9276, 0.6574, 0.7382], ["O", 0.1392, 0.9606, 0.6803], ["O", 0.1497, 0.7328, 0.8761], ["O", 0.1766, 0.8612, 0.9652], ["La", 0.3911, 0.9416, 0.7925], ["La", 0.0418, 0.2216, 0.855], ["O", 0.9878, 0.9979, 0.9635], ["O", 0.0052, 0.5092, 0.9647], ["La", 0.1447, 0.7027, 0.9311], ["O", 0.4964, 0.5168, 0.6266], ["O", 0.3795, 0.7227, 0.7779], ["O", 0.9727, 0.501, 0.795], ["O", 0.8568, 0.1733, 0.6233], ["O", 0.8344, 0.1572, 0.9643], ["La", 0.4454, 0.6107, 0.9326], ["La", 0.1019, 0.0826, 0.79], ["O", 0.179, 0.4813, 0.7373], ["O", 0.6718, 0.3282, 0.964], ["O", 0.151, 0.4824, 0.8442], ["Dy", 0.6908, 0.5884, 0.7301], ["O", 0.1014, 0.077, 0.738], ["O", 0.1708, 0.3267, 0.9614], ["O", 0.8736, 0.8837, 0.781], ["Dy", 0.7355, 0.5235, 0.937], ["La", 0.5106, 0.1323, 0.9337], ["O", 0.6362, 0.7597, 0.737], ["O", 0.4519, 0.6554, 0.6845], ["O", 0.8396, 0.0118, 0.6835], ["O", 0.6479, 0.002, 0.7806], ["O", 0.512, 0.16, 0.6801], ["La", 0.6511, 0.0321, 0.8648], ["O", 0.5422, 0.7968, 0.891], ["O", 0.5175, 0.0174, 0.6252], ["O", 0.4103, 0.9149, 0.845], ["La", 0.6232, 0.7731, 0.79], ["O", 0.0054, 0.2291, 0.8023], ["O", 0.739, 0.5847, 0.6825], ["La", 0.9287, 0.5959, 0.6529], ["O", 0.3549, 0.1753, 0.9651], ["O", 0.8086, 0.2718, 0.7407], ["Dy", 0.3281, 0.6768, 0.8653], ["O", 0.6449, 0.811, 0.9647], ["O", 0.818, 0.9565, 0.8584], ["La", 0.2744, 0.3221, 0.729], ["O", 0.9317, 0.4001, 0.6786], ["O", 0.2187, 0.1701, 0.8383], ["O", 0.1666, 0.7058, 0.6965], ["O", 0.1632, 0.3332, 0.6243], ["La", 0.2231, 0.9648, 0.8598], ["O", 0.9823, 0.9746, 0.6219]]}, "structure_after_r2scan": {"lattice_angstrom": [[9.228, 5.328, 0.0], [-9.228, 5.328, 0.0], [0.0, 0.0, 46.524]], "sites_fractional": [["Si", 0.9982, 0.4989, 0.5807], ["Si", 0.1574, 0.8253, 0.5904], ["Si", 0.9997, 0.9952, 0.5879], ["Si", 0.1672, 0.3352, 0.5894], ["Si", 0.3368, 0.668, 0.5906], ["Si", 0.331, 0.1685, 0.5912], ["Si", 0.5004, 0.5058, 0.5897], ["Si", 0.671, 0.8364, 0.5882], ["Si", 0.5022, 0.9993, 0.5919], ["Si", 0.6639, 0.3323, 0.591], ["Si", 0.8299, 0.6665, 0.5879], ["Si", 0.8341, 0.1656, 0.5896], ["C", 0.1678, 0.6659, 0.5759], ["C", 0.3306, 0.9973, 0.5786], ["C", 0.1664, 0.1675, 0.576], ["C", 0.3325, 0.5013, 0.5758], ["C", 0.5005, 0.8345, 0.5763], ["C", 0.499, 0.3346, 0.577], ["C", 0.6659, 0.6676, 0.5747], ["C", 0.8362, 0.0026, 0.5748], ["C", 0.6661, 0.1664, 0.5769], ["C", 0.8301, 0.4977, 0.5753], ["C", 0.9985, 0.8292, 0.5745], ["C", 0.9993, 0.3323, 0.575], ["Si", 0.1677, 0.6672, 0.5344], ["Si", 0.3327, 0.9997, 0.5364], ["Si", 0.1675, 0.1672, 0.5354], ["Si", 0.3338, 0.5003, 0.5354], ["Si", 0.5001, 0.8335, 0.5356], ["Si", 0.4993, 0.3331, 0.5359], ["Si", 0.6663, 0.6671, 0.5348], ["Si", 0.8335, 0.0004, 0.5349], ["Si", 0.6658, 0.1658, 0.5358], ["Si", 0.8319, 0.499, 0.5341], ["Si", 0.9999, 0.833, 0.5347], ["Si", 0.9997, 0.3323, 0.534], ["C", 0.1667, 0.5, 0.5215], ["C", 0.3333, 0.8333, 0.5215], ["C", 0.1667, 1.0, 0.5215], ["C", 0.3333, 0.3333, 0.5215], ["C", 0.5, 0.6667, 0.5215], ["C", 0.5, 0.1667, 0.5215], ["C", 0.6667, 0.5, 0.5215], ["C", 0.8333, 0.8333, 0.5215], ["C", 0.6667, 1.0, 0.5215], ["C", 0.8333, 0.3333, 0.5215], ["C", 0.0, 0.6667, 0.5215], ["C", 0.0, 0.1667, 0.5215], ["Si", 0.1667, 0.5, 0.4808], ["Si", 0.3333, 0.8333, 0.4808], ["Si", 0.1667, 1.0, 0.4808], ["Si", 0.3333, 0.3333, 0.4808], ["Si", 0.5, 0.6667, 0.4808], ["Si", 0.5, 0.1667, 0.4808], ["Si", 0.6667, 0.5, 0.4808], ["Si", 0.8333, 0.8333, 0.4808], ["Si", 0.6667, 1.0, 0.4808], ["Si", 0.8333, 0.3333, 0.4808], ["Si", 0.0, 0.6667, 0.4808], ["Si", 0.0, 0.1667, 0.4808], ["C", 0.1667, 0.6667, 0.4672], ["C", 0.3333, 0.0, 0.4672], ["C", 0.1667, 0.1667, 0.4672], ["C", 0.3333, 0.5, 0.4672], ["C", 0.5, 0.8333, 0.4672], ["C", 0.5, 0.3333, 0.4672], ["C", 0.6667, 0.6667, 0.4672], ["C", 0.8333, 0.0, 0.4672], ["C", 0.6667, 0.1667, 0.4672], ["C", 0.8333, 0.5, 0.4672], ["C", 0.0, 0.8333, 0.4672], ["C", 0.0, 0.3333, 0.4672], ["Si", 0.1667, 0.6667, 0.4267], ["Si", 0.3333, 0.0, 0.4267], ["Si", 0.1667, 0.1667, 0.4267], ["Si", 0.3333, 0.5, 0.4267], ["Si", 0.5, 0.8333, 0.4267], ["Si", 0.5, 0.3333, 0.4267], ["Si", 0.6667, 0.6667, 0.4267], ["Si", 0.8333, 0.0, 0.4267], ["Si", 0.6667, 0.1667, 0.4267], ["Si", 0.8333, 0.5, 0.4267], ["Si", 0.0, 0.8333, 0.4267], ["Si", 0.0, 0.3333, 0.4267], ["C", 1.0, 0.5, 0.4133], ["C", 0.1667, 0.8333, 0.4133], ["C", 0.0, 0.0, 0.4133], ["C", 0.1667, 0.3333, 0.4133], ["C", 0.3333, 0.6667, 0.4133], ["C", 0.3333, 0.1667, 0.4133], ["C", 0.5, 0.5, 0.4133], ["C", 0.6667, 0.8333, 0.4133], ["C", 0.5, 1.0, 0.4133], ["C", 0.6667, 0.3333, 0.4133], ["C", 0.8333, 0.6667, 0.4133], ["C", 0.8333, 0.1667, 0.4133], ["Si", 1.0, 0.5, 0.3726], ["Si", 0.1667, 0.8333, 0.3726], ["Si", 0.0, 0.0, 0.3726], ["Si", 0.1667, 0.3333, 0.3726], ["Si", 0.3333, 0.6667, 0.3726], ["Si", 0.3333, 0.1667, 0.3726], ["Si", 0.5, 0.5, 0.3726], ["Si", 0.6667, 0.8333, 0.3726], ["Si", 0.5, 1.0, 0.3726], ["Si", 0.6667, 0.3333, 0.3726], ["Si", 0.8333, 0.6667, 0.3726], ["Si", 0.8333, 0.1667, 0.3726], ["C", 0.1667, 0.6667, 0.359], ["C", 0.3333, 0.0, 0.359], ["C", 0.1667, 0.1667, 0.359], ["C", 0.3333, 0.5, 0.359], ["C", 0.5, 0.8333, 0.359], ["C", 0.5, 0.3333, 0.359], ["C", 0.6667, 0.6667, 0.359], ["C", 0.8333, 0.0, 0.359], ["C", 0.6667, 0.1667, 0.359], ["C", 0.8333, 0.5, 0.359], ["C", 0.0, 0.8333, 0.359], ["C", 0.0, 0.3333, 0.359], ["H", 0.1667, 0.6667, 0.336], ["H", 0.3333, 0.0, 0.336], ["H", 0.1667, 0.1667, 0.336], ["H", 0.3333, 0.5, 0.336], ["H", 0.5, 0.8333, 0.336], ["H", 0.5, 0.3333, 0.336], ["H", 0.6667, 0.6667, 0.336], ["H", 0.8333, 0.0, 0.336], ["H", 0.6667, 0.1667, 0.336], ["H", 0.8333, 0.5, 0.336], ["H", 0.0, 0.8333, 0.336], ["H", 0.0, 0.3333, 0.336], ["Si", 0.9998, 0.5013, 0.0007], ["Si", 0.1697, 0.8418, 0.0005], ["Si", 0.9946, 0.997, 0.9992], ["Si", 0.1673, 0.3343, 0.9976], ["Si", 0.3283, 0.6701, 0.9999], ["Si", 0.3364, 0.1683, 0.0007], ["Si", 0.5021, 0.4987, 0.9993], ["Si", 0.6595, 0.8264, 1.0], ["Si", 0.5003, 0.9965, 0.0011], ["Si", 0.6663, 0.3318, 0.9999], ["Si", 0.8397, 0.6708, 0.0002], ["Si", 0.8316, 0.1635, 0.9999], ["C", 0.164, 0.6697, 0.0138], ["C", 0.3368, 0.0029, 0.0143], ["C", 0.1651, 0.1662, 0.012], ["C", 0.3336, 0.5013, 0.0116], ["C", 0.4974, 0.8302, 0.0143], ["C", 0.5013, 0.3341, 0.0137], ["C", 0.6683, 0.6651, 0.0131], ["C", 0.8289, 0.996, 0.013], ["C", 0.6673, 0.1664, 0.0134], ["C", 0.8325, 0.4997, 0.0133], ["C", 0.0014, 0.8368, 0.0139], ["C", 0.0006, 0.3328, 0.0125], ["Si", 0.1662, 0.6674, 0.0542], ["Si", 0.3339, 0.0005, 0.0544], ["Si", 0.166, 0.1665, 0.0534], ["Si", 0.3332, 0.5, 0.0533], ["Si", 0.4994, 0.8325, 0.0543], ["Si", 0.5005, 0.3336, 0.0541], ["Si", 0.667, 0.6662, 0.0538], ["Si", 0.8323, 0.9989, 0.0538], ["Si", 0.6668, 0.1668, 0.054], ["Si", 0.8329, 0.4998, 0.054], ["Si", 0.0001, 0.8341, 0.0542], ["Si", 0.0004, 0.333, 0.0536], ["C", 0.1667, 0.5, 0.0675], ["C", 0.3333, 0.8333, 0.0675], ["C", 0.1667, 1.0, 0.0675], ["C", 0.3333, 0.3333, 0.0675], ["C", 0.5, 0.6667, 0.0675], ["C", 0.5, 0.1667, 0.0675], ["C", 0.6667, 0.5, 0.0675], ["C", 0.8333, 0.8333, 0.0675], ["C", 0.6667, 1.0, 0.0675], ["C", 0.8333, 0.3333, 0.0675], ["C", 0.0, 0.6667, 0.0675], ["C", 0.0, 0.1667, 0.0675], ["Si", 0.1667, 0.5, 0.1082], ["Si", 0.3333, 0.8333, 0.1082], ["Si", 0.1667, 1.0, 0.1082], ["Si", 0.3333, 0.3333, 0.1082], ["Si", 0.5, 0.6667, 0.1082], ["Si", 0.5, 0.1667, 0.1082], ["Si", 0.6667, 0.5, 0.1082], ["Si", 0.8333, 0.8333, 0.1082], ["Si", 0.6667, 1.0, 0.1082], ["Si", 0.8333, 0.3333, 0.1082], ["Si", 0.0, 0.6667, 0.1082], ["Si", 0.0, 0.1667, 0.1082], ["C", 0.1667, 0.6667, 0.1218], ["C", 0.3333, 0.0, 0.1218], ["C", 0.1667, 0.1667, 0.1218], ["C", 0.3333, 0.5, 0.1218], ["C", 0.5, 0.8333, 0.1218], ["C", 0.5, 0.3333, 0.1218], ["C", 0.6667, 0.6667, 0.1218], ["C", 0.8333, 0.0, 0.1218], ["C", 0.6667, 0.1667, 0.1218], ["C", 0.8333, 0.5, 0.1218], ["C", 0.0, 0.8333, 0.1218], ["C", 0.0, 0.3333, 0.1218], ["Si", 0.1667, 0.6667, 0.1624], ["Si", 0.3333, 0.0, 0.1624], ["Si", 0.1667, 0.1667, 0.1624], ["Si", 0.3333, 0.5, 0.1624], ["Si", 0.5, 0.8333, 0.1624], ["Si", 0.5, 0.3333, 0.1624], ["Si", 0.6667, 0.6667, 0.1624], ["Si", 0.8333, 0.0, 0.1624], ["Si", 0.6667, 0.1667, 0.1624], ["Si", 0.8333, 0.5, 0.1624], ["Si", 0.0, 0.8333, 0.1624], ["Si", 0.0, 0.3333, 0.1624], ["C", 1.0, 0.5, 0.1758], ["C", 0.1667, 0.8333, 0.1758], ["C", 0.0, 0.0, 0.1758], ["C", 0.1667, 0.3333, 0.1758], ["C", 0.3333, 0.6667, 0.1758], ["C", 0.3333, 0.1667, 0.1758], ["C", 0.5, 0.5, 0.1758], ["C", 0.6667, 0.8333, 0.1758], ["C", 0.5, 1.0, 0.1758], ["C", 0.6667, 0.3333, 0.1758], ["C", 0.8333, 0.6667, 0.1758], ["C", 0.8333, 0.1667, 0.1758], ["Si", 1.0, 0.5, 0.2165], ["Si", 0.1667, 0.8333, 0.2165], ["Si", 0.0, 0.0, 0.2165], ["Si", 0.1667, 0.3333, 0.2165], ["Si", 0.3333, 0.6667, 0.2165], ["Si", 0.3333, 0.1667, 0.2165], ["Si", 0.5, 0.5, 0.2165], ["Si", 0.6667, 0.8333, 0.2165], ["Si", 0.5, 1.0, 0.2165], ["Si", 0.6667, 0.3333, 0.2165], ["Si", 0.8333, 0.6667, 0.2165], ["Si", 0.8333, 0.1667, 0.2165], ["C", 0.1667, 0.6667, 0.23], ["C", 0.3333, 0.0, 0.23], ["C", 0.1667, 0.1667, 0.23], ["C", 0.3333, 0.5, 0.23], ["C", 0.5, 0.8333, 0.23], ["C", 0.5, 0.3333, 0.23], ["C", 0.6667, 0.6667, 0.23], ["C", 0.8333, 0.0, 0.23], ["C", 0.6667, 0.1667, 0.23], ["C", 0.8333, 0.5, 0.23], ["C", 0.0, 0.8333, 0.23], ["C", 0.0, 0.3333, 0.23], ["H", 0.1667, 0.6667, 0.253], ["H", 0.3333, 0.0, 0.253], ["H", 0.1667, 0.1667, 0.253], ["H", 0.3333, 0.5, 0.253], ["H", 0.5, 0.8333, 0.253], ["H", 0.5, 0.3333, 0.253], ["H", 0.6667, 0.6667, 0.253], ["H", 0.8333, 0.0, 0.253], ["H", 0.6667, 0.1667, 0.253], ["H", 0.8333, 0.5, 0.253], ["H", 0.0, 0.8333, 0.253], ["H", 0.0, 0.3333, 0.253], ["La", 0.3084, 0.9808, 0.6546], ["O", 0.0076, 0.1579, 0.9078], ["O", 0.2806, 0.0735, 0.9059], ["O", 0.2859, 0.9749, 0.7455], ["La", 0.9539, 0.3323, 0.9309], ["La", 0.5091, 0.1776, 0.7289], ["O", 0.3331, 0.6731, 0.6257], ["O", 0.751, 0.6034, 0.8398], ["Dy", 0.6461, 0.7156, 0.8646], ["La", 0.7166, 0.2099, 0.6598], ["O", 0.5124, 0.497, 0.9637], ["La", 0.8718, 0.688, 0.7929], ["La", 0.3424, 0.7581, 0.727], ["O", 0.5303, 0.9825, 0.7092], ["O", 0.688, 0.8504, 0.6224], ["O", 0.5027, 0.9872, 0.9662], ["O", 0.2001, 0.5541, 0.9072], ["O", 0.2169, 0.322, 0.6794], ["La", 0.7515, 0.2554, 0.794], ["O", 0.2631, 0.3496, 0.7813], ["La", 0.7547, 0.0296, 0.7307], ["La", 0.017, 0.1161, 0.6567], ["O", 0.8597, 0.68, 0.9649], ["O", 0.6982, 0.1208, 0.91], ["La", 0.4539, 0.3988, 0.8103], ["Dy", 0.9483, 0.5011, 0.7271], ["O", 0.1058, 0.8917, 0.8084], ["La", 0.7747, 0.9621, 0.9307], ["O", 0.6668, 0.3376, 0.626], ["O", 0.313, 0.6782, 0.9649], ["O", 0.6438, 0.6357, 0.907], ["O", 0.8222, 0.6492, 0.6221], ["La", 0.8926, 0.516, 0.8625], ["O", 0.6144, 0.5729, 0.7793], ["O", 0.7787, 0.2643, 0.8473], ["Dy", 0.0747, 0.8912, 0.7245], ["O", 0.8624, 0.4902, 0.9107], ["La", 0.1763, 0.5117, 0.6589], ["La", 0.147, 0.4917, 0.7925], ["Dy", 0.1647, 0.1421, 0.9383], ["O", 0.4576, 0.6231, 0.8349], ["O", 0.475, 0.3851, 0.7206], ["La", 0.5874, 0.7865, 0.6632], ["O", 0.1389, 0.7958, 0.6256], ["O", 0.5021, 0.2183, 0.7953], ["O", 0.3279, 0.1716, 0.6268], ["La", 0.4688, 0.3854, 0.6621], ["O", 0.8777, 0.675, 0.7374], ["O", 0.0835, 0.9428, 0.68], ["O", 0.1056, 0.7358, 0.8788], ["O", 0.1785, 0.8659, 0.9657], ["La", 0.3511, 0.955, 0.794], ["La", 0.9978, 0.2235, 0.8553], ["O", 0.9828, 0.9947, 0.9634], ["O", 0.0006, 0.5035, 0.9654], ["La", 0.109, 0.6991, 0.933], ["O", 0.4985, 0.5233, 0.6244], ["O", 0.3326, 0.7323, 0.7808], ["O", 0.9325, 0.5018, 0.7817], ["O", 0.8506, 0.1783, 0.6246], ["O", 0.8308, 0.1549, 0.9646], ["La", 0.4199, 0.6109, 0.9327], ["La", 0.0599, 0.0871, 0.7905], ["O", 0.1381, 0.4867, 0.7391], ["O", 0.6629, 0.3287, 0.9641], ["O", 0.0994, 0.4883, 0.8444], ["Dy", 0.6448, 0.6075, 0.7298], ["O", 0.0483, 0.0872, 0.7378], ["O", 0.1673, 0.331, 0.9616], ["O", 0.8333, 0.8826, 0.7844], ["Dy", 0.7081, 0.5252, 0.9384], ["La", 0.4955, 0.127, 0.9351], ["O", 0.5895, 0.7741, 0.7386], ["O", 0.3701, 0.6332, 0.6883], ["O", 0.7948, 0.036, 0.6827], ["O", 0.6061, 0.0126, 0.7809], ["O", 0.4937, 0.1918, 0.6789], ["La", 0.6113, 0.0299, 0.8658], ["O", 0.4983, 0.7877, 0.89], ["O", 0.5086, 0.0038, 0.6276], ["O", 0.3682, 0.9155, 0.8465], ["La", 0.5824, 0.7837, 0.7906], ["O", 0.9603, 0.2303, 0.8037], ["O", 0.6858, 0.6405, 0.6826], ["La", 0.9207, 0.6866, 0.6629], ["O", 0.3458, 0.175, 0.9654], ["O", 0.7613, 0.2668, 0.7375], ["Dy", 0.2821, 0.677, 0.8662], ["O", 0.6399, 0.8082, 0.9648], ["O", 0.776, 0.9528, 0.8585], ["La", 0.2315, 0.3325, 0.7283], ["O", 0.915, 0.4509, 0.6788], ["O", 0.1691, 0.1693, 0.8394], ["O", 0.1236, 0.7204, 0.7053], ["O", 0.1541, 0.3388, 0.6241], ["La", 0.1862, 0.9713, 0.8613], ["O", 0.0046, 0.9768, 0.6221]]}, "definitions": "The barrier for holes is the channel's valence edge less the insulator's, and that for electrons is the insulator's conduction edge less the channel's. By our own rule, the glass's valence edge passes over one filled level for every 20 anions, which in oxides usually puts it 0.2 to 0.7 eV under the highest, and with nitrogen can put it further. Its conduction edge passes over up to as many empty levels that are spread over fewer than ten atoms.", "notes_on_the_results": {"caveats": ["Half or more of this design's stacks partly crystallised, so its mean barriers aren't those of a wholly amorphous insulator."]}, "run_times": ["r²SCAN and HSE06 on the channel's crystal in our DFT code (8 atoms): 8 s on 16 vCPUs (Intel Xeon).", "melt, quench and vibrations of the glass with PET-MAD, 6 runs (90 atoms): 1,246 to 1,771 s each on 4 vCPUs (AMD EPYC).", "r²SCAN relaxation of the glass in our DFT code, 6 runs (90 atoms): 284 to 1,079 s each on 16 vCPUs (Intel Xeon).", "levels of the glass in our DFT code, once with HSE06 and twice with dielectric-dependent PBE0, 6 runs (90 atoms): 351 to 621 s each on 16 vCPUs (Intel Xeon).", "melt and quench of the insulator on the channel with PET-MAD, 10 runs (265 atoms): 593 to 5,757 s each on 16 vCPUs (AMD EPYC, Intel Xeon).", "r²SCAN relaxation of the stack in our DFT code, 10 runs (361 atoms): 213 to 1,081 s each on 16 vCPUs (Intel Xeon)."]}